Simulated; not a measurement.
{"formula": "Sr5Co2F16", "space_group": "Ccce", "property": "Bader charges", "method": {"name": "r²SCAN+U (U = 2.3 eV on Co), with Bader's analysis of the density", "program": "our DFT code", "known_error": "In our tests on over 100 crystals, our DFT code's and VASP's mean charges of an element differed by 0.01 e in the median, and by about 0.3 e at most, in perchlorates, where our DFT code's match a calculation with all the electrons."}, "notes": ["Sites are numbered by element in the order of the structure's list, and are given only where an element's atoms differ by 0.05 e or more.", "A Bader charge is not an oxidation state: in a salt it's usually smaller, and in an alloy it also counts how the atoms share the space.", "Our own script averages the atoms' charges, and gives any maximum of the density on a bond between two like atoms of a non-metal or metalloid to those atoms.", "The remaining notes are on the crystal's structure and ground state.", "In our tests on five chlorides and bromides, the gap in r²SCAN with a U was up to 1.5 eV too narrow. We have tested no fluoride, whose gap may be several eV too narrow.", "r²SCAN+U can choose the wrong magnetic order, or give one to a crystal that really has none."], "values": {"mean_charges_e": {"Sr": 1.74, "Co": 2.0, "F": -0.79}, "charges_of_unlike_sites_e": {"F1": -0.78, "F2": -0.78, "F3": -0.76, "F4": -0.86}, "mean_basin_volumes_Å3": {"Sr": 16.6, "Co": 7.1, "F": 14.6}}, "structure": {"origin_choice": 2, "cell": {"a": 7.517, "b": 12.644, "c": 14.317}, "sites": [["Sr", "4a", 0, 0.25, 0.25], ["Sr", "8g", 0, 0.25, 0.5341], ["Sr", "8h", 0.25, 0, 0.1167], ["Co", "8h", 0.25, 0, 0.3668], ["F", "16i", 0.0391, 0.0893, 0.869], ["F", "16i", 0.1413, 0.0813, 0.463], ["F", "16i", 0.1684, 0.0869, 0.2691], ["F", "16i", 0.1874, 0.1983, 0.1008]], "relaxed_in": "r²SCAN+U (U = 2.3 eV on Co)", "starting_structure": "a guess, made by putting other elements into another crystal's structure, and relaxing or resizing it with learned potentials"}, "ground_state": {"method": "r²SCAN+U", "program": "our DFT code", "energy_above_hull_meV_per_atom": 2, "magnetic_order": "antiferromagnetic"}, "notes_on_the_results": {"notes": ["The basins leave out 3% of the cell, where the density is under 0.001 electrons per bohr³."]}, "run_times": {"this_property": ["Our DFT code, r²SCAN+U single point with Bader charges (46 atoms, 75 k-points, spin-polarised): 4.2 min on 16 vCPUs (AMD EPYC)."]}}